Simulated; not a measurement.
{"film": "amorphous In–Ga–Zn oxide (In:Ga:Zn = 5:1:6)", "defect": "one added H", "method": "Plane-wave PAW DFT in VASP 6.6.1, with the potentials In_d, Ga_d_GW, Zn, O and H, at 450 eV, in a periodic amorphous cell of about 72 metal atoms, made self-consistent at the one k-point (¼, ¼, ¼). Each run begins with a rough one in PBEsol, which in a charged cell gives a BRMIX warning, as it starts from neutral atoms. Every run is a single point at a structure that r²SCAN relaxed in our DFT code, in a cell that a learned potential had quenched. A defect's structure is a minimum from a search about one site. It needn't be the lowest there, nor its charge the stable one. The cell has one defect for about 100 O, and a uniform background cancels any charge. Its O are matched to the perfect film's by the least movement, which also names any vacant site, and a distance from the defect is from the nearest of that site and its H. r²SCAN and LAK are meta-GGAs, and HSE06 is a screened hybrid. A shift is a core electron's binding energy, as XPS sees it, less its element's mean in the perfect cell. An initial-state shift has no hole, and is that of the depth of r²SCAN's 1s level, for the metals too. A shift with the hole comes from the cost in total energy of taking an electron from one atom's O 1s, In 3d, Ga 2p or Zn 2p shell and out of the cell, while the valence electrons relax, without spin, and the atoms and the other core electrons are held. That cost less the 1s level's depth is set against its mean over eight O, or two atoms of that metal, drawn at random from the perfect cell, and the difference is added to the initial-state shift. A defect's cell is aligned with the perfect one on the levels of the half of the atoms that lie furthest from the defect. The atoms described are any hydroxyl's O, the nearest metal to any H on metal and, where electrons are trapped, the nearby metal or pair of metals whose spheres gain most s electrons in r²SCAN. Beside an H, those must also match the metals that hold the electrons in our DFT code. If that leaves no O or no metal, the most changed one is added, which is that within 4 Å whose 1s level the defect moves most, up or down. In, Ga and Zn count as bonded to O within 2.65, 2.35 and 2.5 Å, and to H within 2.45, 2.2 and 2.25, and H to O within 1.3.", "film's_making": "The film is modelled by 7 cubic, periodic and stoichiometric cells of 162 atoms, with no surface and no hydrogen of their own. A learned potential cooled each from a melt, at 10 K/ps from 1,900 to 700 K, at no pressure. 1 more of this film's cells was dropped for beginning to crystallise. r²SCAN relaxed the cells to zero pressure, though a cube keeps a shear stress of about 1 GPa, and aged them: it put a vacancy (neutral, and +2) or a proton at each O, or a hydride beside each metal atom, relaxed, undid that and relaxed again, and kept any form that was over 0.04 eV lower with no O–O or metal–metal bond. A wider search can still find lower ones. A sputtered or ALD film isn't made so, and its structure may differ.", "known_errors": "An initial-state shift can have the wrong sign beside a defect: in our first 450 or so defects, r²SCAN's hole added 0.4 to 1.0 eV at a hydroxyl, and took 0.3 to 1.0 eV from a metal with trapped electrons, 0.2 ± 0.1 from a hydride's metal and 0.1 ± 0.2 from an O beside a vacancy. Beside a charged defect that was alone, with no free carriers, the shifts would be roughly 0.2 eV higher for each positive charge and lower for each negative one, which can be 100% of them, and that isn't added. The few drawn atoms leave the zero of the shifts with a hole unsure by about 0.04 eV, or 8% of a shift of 0.5 eV. In five defects' cells, a cutoff of 600 eV or four k-points moved r²SCAN's shifts by at most 0.01 eV, or 2% of their mean size. Between gases, such shifts were within about 5% of those of PySCF with all electrons, though each metal had only two or three gases. No larger cell was tried, and no second code has repeated a film.", "lab_check": "Against hydroxyls' measured O 1s shifts in eight crystalline hydroxides and oxyhydroxides, r²SCAN's were 14% (0.16 eV) off on average, mostly too small, which passes our bar of 25%. LAK's and HSE06's were 12% off. In amorphous InGaZnO₄, ZnGa₂O₄ and ZnAl₂O₄, seven separations of O 1s from a metal's line, less the same in that metal's own oxide, were 92% (0.23 eV) off in r²SCAN, which misses that bar, though the sources themselves scatter by 0.1 to 0.3 eV. The shifts of metal–metal bonds in GaSe and InSe had the right sign and were 33% too small, but are too few for a test. No shift at a vacancy or a hydride was checked.", "series": "XPS shifts: added H atoms in amorphous In–Ga–Zn oxide (In:Ga:Zn = 5:1:6)", "cell": {"name": "cell 1, site 137", "atoms_with_no_defect": "In30 Ga6 Zn36 O90", "side_Å": 12.66, "film's_density_g/cm³": 6.14}, "charge": "+1", "hydrogen_is": "a hydroxyl", "atoms_within_4_Å_of_the_defect_or_described_below,_by_their_numbers_in_this_cell,_xyz_in_Å": "H 162: 0.00 0.00 0.00; O 97: -0.79 0.37 0.47; O 127: 1.43 -0.78 -0.50; Zn 64: 0.11 0.43 2.18; Zn 70: 1.01 0.80 -1.86; O 137: -0.42 -0.37 -2.34; Zn 67: -2.08 -0.18 -1.26; O 131: 0.54 2.48 -0.97; In 27: 1.13 -2.37 0.93; In 19: -1.50 2.48 0.05; Zn 71: 0.84 -1.92 -2.14; O 99: 0.59 -1.35 2.68; Zn 48: 1.88 2.55 0.52; O 105: 1.70 1.64 2.20; Zn 53: 3.29 -0.26 -0.10; O 81: -0.95 -3.24 0.67; O 112: -3.13 1.40 -0.67; O 89: -3.17 -1.80 -1.05; O 80: -0.30 3.52 1.48; O 93: 3.34 -1.02 1.67; O 139: -2.65 2.03 2.08", "atoms": [{"line": "O 1s of atom 97", "is": "a hydroxyl's O", "neighbours_(and_how_many_O_each_metal_has)": "Zn at 1.94 Å (4 O), Zn at 2.22 Å (5 O), In at 2.26 Å (6 O); H at 0.991 Å", "from_the_defect_Å": 0.99, "in_the_perfect_film": "Zn at 1.88 Å (4 O), Zn at 2.00 Å (5 O), In at 2.13 Å (7 O), Zn at 2.32 Å (5 O)", "moved_from_there_Å": 0.3, "initial-state_shift_in_r²SCAN_eV": 0.66, "of_which_the_change_from_the_perfect_film_eV": 1.33, "shift_with_the_hole_eV": {"r²SCAN": 1.33, "LAK": 1.48, "HSE06": 1.34}}, {"line": "Zn 2p of atom 70", "is": "the most changed metal within 4 Å", "neighbours": "O at 1.89, 1.91, 1.96 and 2.13 Å; nearest metal Zn at 2.74 Å", "from_the_defect_Å": 2.26, "in_the_perfect_film": "O at 1.94, 1.94, 1.98, 2.12 and 2.33 Å; nearest metal Zn at 2.75 Å", "moved_from_there_Å": 0.48, "initial-state_shift_in_r²SCAN_eV": 0.22, "of_which_the_change_from_the_perfect_film_eV": 0.56, "shift_with_the_hole_eV": {"r²SCAN": 0.15, "LAK": 0.15, "HSE06": 0.14}}], "other_atoms_within_4_Å": {"columns": "the atom (and its neighbours), its distance from the defect in Å, its initial-state shift in r²SCAN, and the change in that from the perfect film, in eV", "rows": ["O 127 (InZn3) 1.70 0.22 0.27", "Zn 64 (4 O) 2.23 0.05 0.24", "O 137 (InZn3) 2.41 -0.10 0.33", "Zn 67 (5 O) 2.44 -0.10 0.21", "O 131 (InGaZn2) 2.72 0.77 0.57", "In 27 (5 O) 2.78 0.32 0.10", "In 19 (6 O, was 7 O) 2.90 0.47 0.46", "Zn 71 (4 O) 3.00 0.19 0.20", "O 99 (InZn3) 3.06 0.14 0.10", "Zn 48 (4 O) 3.21 0.31 0.16", "O 105 (InZn3) 3.23 0.25 0.17", "Zn 53 (4 O) 3.30 0.19 0.06", "O 81 (In3Ga) 3.44 0.57 -0.05", "O 112 (In2Zn2) 3.49 0.13 0.40", "O 89 (In3Zn) 3.79 0.15 0.00", "O 80 (In3Zn) 3.83 0.05 0.15", "O 93 (InZn2) 3.87 0.19 0.13", "O 139 (In4) 3.94 -0.24 0.23"]}, "initial-state_shifts_in_r²SCAN_of_the_cell's_89_O_other_than_a_hydroxyl's": {"mean_change_from_the_perfect_film_of_the_11_within_4_Å_eV": 0.21, "greatest_eV": {"here": 1.08, "at_the_same_sites_in_the_perfect_film": 1.07}, "number_over_+0.8_eV": {"here": 3, "at_the_same_sites_in_the_perfect_film": 1}}, "rough_addition_to_the_shifts_beside_the_defect_if_it_were_alone,_with_no_background_or_free_carriers,_as_a_point_charge_in_the_film's_calculated_static_permittivity_eV": 0.19, "mean_seconds_for_one_hole_on_16_vCPUs,_with_the_last_two_starting_from_r²SCAN's_orbitals": {"the start in PBEsol": 180, "r²SCAN": 306, "LAK": 386, "HSE06": 2325}, "run_times": ["r²SCAN ground state, with core levels and field gradients, in VASP, 2 runs (162 to 163 atoms): 479 to 756 s each on 16 vCPUs (AMD EPYC).", "single points with a core hole in r²SCAN, then LAK, then HSE06, in VASP, 2 runs (163 atoms): 3,197 to 3,198 s each on 16 vCPUs (AMD EPYC, Intel Xeon).", "LAK ground state, with core levels and field gradients, in VASP (163 atoms): 650 s on 16 vCPUs (AMD EPYC).", "HSE06 ground state, with core levels and field gradients, in VASP (163 atoms): 2,806 s on 16 vCPUs (AMD EPYC)."]}